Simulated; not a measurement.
{"formula": "BaSr4Zn5", "space_group": "P4/mmm", "property": "Bader charges", "method": {"name": "r²SCAN, with Bader's analysis of the density", "program": "our DFT code", "known_error": "In our tests on over 100 crystals, our DFT code's and VASP's mean charges of an element differed by 0.01 e in the median, and by about 0.3 e at most, in perchlorates, where our DFT code's match a calculation with all the electrons."}, "notes": ["Sites are numbered by element in the order of the structure's list, and are given only where an element's atoms differ by 0.05 e or more.", "A Bader charge is not an oxidation state: in a salt it's usually smaller, and in an alloy it also counts how the atoms share the space.", "Our own script averages the atoms' charges, and gives any maximum of the density on a bond between two like atoms of a non-metal or metalloid to those atoms.", "Electrons between the atoms, as in an electride, count as an atom's unless the density has a maximum there."], "structure": {"cell": {"a": 3.932, "c": 19.535}, "sites": [["Ba", "1a", 0, 0, 0], ["Sr", "2g", 0, 0, 0.2049], ["Sr", "2g", 0, 0, 0.4014], ["Zn", "1d", 0.5, 0.5, 0.5], ["Zn", "2h", 0.5, 0.5, 0.1094], ["Zn", "2h", 0.5, 0.5, 0.3029]], "relaxed_in": "r²SCAN", "starting_structure": "a calculated one from the Alexandria database"}, "values": {"mean_charges_e": {"Ba": 1.02, "Sr": 1.23, "Zn": -1.19}, "charges_of_unlike_sites_e": {"Zn1": -1.23, "Zn2": -1.12, "Zn3": -1.24}, "mean_basin_volumes_Å3": {"Ba": 30.5, "Sr": 22.3, "Zn": 36.5}}, "ground_state": {"method": "r²SCAN", "program": "our DFT code", "energy_above_hull_meV_per_atom": 40, "magnetic_order": "none"}, "run_times": {"this_property": ["Our DFT code, r²SCAN single point with Bader charges (10 atoms, 324 k-points): 22 s on 4 vCPUs (AMD EPYC)."]}}